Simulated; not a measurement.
{"series": "Wet etching of WO₂(OH)–OWO₂OH by HF₂⁻", "what_changes": "the number of explicit waters", "about": "These values are gathered from the members' own records, and the series may have further members that aren't given here. A pair of members is compared in the methods that have both. The methods disagree on it if two put it in opposite orders, each by more than any stated margin, and it's otherwise too close to tell if one is within that margin. Signs are counted likewise. A percentage is null where the mean size is within the margin. Agreement between methods doesn't show that they're right.", "quantities": [{"quantity": "the free-energy barrier at 25 °C, in kJ/mol, as the largest rise from the separate reactants, their complex or an intermediate", "methods_and_checks": ["Each cluster is a free molecule, whose name gives the bond that breaks after a dash, or as atoms 1 and 2 of its SMILES, and one step's rate isn't a film's etch rate. The functionals' values are def2-TZVPD single points by PySCF 2.15.1, in SMD water unless another continuum is named, on B3LYP-D4's structures, which a learned potential proposed, and with B3LYP-D4's vibrations. Any CCSD(T) is Psi4 1.11's DLPNO, with MP2's correction to the basis limit and ωB97M-V's solvation. The separate reactants are the cluster alone, and the etchant with its waters, each at 1 mol/L but for water, which is pure. Every method's barrier is along the path whose top is the lowest found by ωB97M-V, though it may start from a minimum beside that path, and every method's highest free energy is on that same path, which needn't be the lowest by the other methods. These calculations missed their check against measurements. ωB97M-V's barriers are 13 kJ/mol (17%) off on average for molecules in water, and order 49 of 53 clearly different pairs rightly, but its differences are about as far off as the measured ones are large. Against films' etch rates it's 27 kJ/mol (30%) off for Si, Ge and their compounds, and 44 (54%) too low for metals' oxides. It orders only 24 of 35 clear pairs of films rightly, and wrongly makes nitride faster than silica in dilute HF, and Ge slower than Si in H₂O₂.", "A metal starts with at most four neighbours here, fewer than it has in many solids, and so may react far more easily than its film. Its levels include its uptake of water, which is taken to be fast, so they aren't like for like with a nonmetal's. It can take up only the case's own few waters, which it shares with any second metal, so it may still have too few.", {"for": ["1 further water molecule"], "about": "The continuum alone hydrates a small ion too weakly, so with few waters the separate reactants lie too high, by tens of kJ/mol where there are none, and the levels above them are too low. The barrier can still be much higher, with so little water to carry a proton or hydrate the group that leaves."}], "members": [{"member": "1 further water molecule", "note": "Binding first. Its record lists a doubt.", "ωB97M-V": 38.4, "PBE0-D3(BJ)": 37.8, "r²SCAN-D4": 32.3, "LC-ωPBE-D3(BJ)": 34.0, "ωB97M-V in C-PCM": 44.1}, {"member": "2 further water molecules", "note": "Binding first. Its record lists a doubt.", "ωB97M-V": 38.2, "PBE0-D3(BJ)": 34.4, "r²SCAN-D4": 39.2, "LC-ωPBE-D3(BJ)": 36.9, "ωB97M-V in C-PCM": 39.7}, {"member": "3 further water molecules", "note": "Binding first.", "ωB97M-V": 52.7, "PBE0-D3(BJ)": 49.7, "r²SCAN-D4": 52.6, "LC-ωPBE-D3(BJ)": 53.5, "ωB97M-V in C-PCM": 56.7}, {"member": "4 further water molecules", "note": "Binding first.", "ωB97M-V": 56.9, "PBE0-D3(BJ)": 43.7, "r²SCAN-D4": 47.2, "LC-ωPBE-D3(BJ)": 51.9, "ωB97M-V in C-PCM": 71.4}, {"member": "6 further water molecules", "note": "Binding first.", "ωB97M-V": 49.1, "PBE0-D3(BJ)": 56.4, "r²SCAN-D4": 53.9, "LC-ωPBE-D3(BJ)": 53.2, "ωB97M-V in C-PCM": 65.9}], "agreement": {"margin": 4.0, "all methods": {"on_each_member's_sign": {"agree": 5, "disagree": 0}, "on_each_pair's_order": {"agree": 6, "disagree": 3, "too_close_to_tell": 1}}, "PBE0-D3(BJ) against ωB97M-V": {"on_each_member's_sign": {"agree": 5, "disagree": 0}, "on_each_pair's_order": {"agree": 6, "disagree": 2, "too_close_to_tell": 2}, "mean_difference": -2.66, "mean_absolute_difference_as_percent_of_the_mean_size": 11.9, "mean_absolute_difference_in_changes_between_members_as_percent_of_their_mean_size": 85.5}, "r²SCAN-D4 against ωB97M-V": {"on_each_member's_sign": {"agree": 5, "disagree": 0}, "on_each_pair's_order": {"agree": 6, "disagree": 2, "too_close_to_tell": 2}, "mean_difference": -2.02, "mean_absolute_difference_as_percent_of_the_mean_size": 9.2, "mean_absolute_difference_in_changes_between_members_as_percent_of_their_mean_size": 69.8}, "LC-ωPBE-D3(BJ) against ωB97M-V": {"on_each_member's_sign": {"agree": 5, "disagree": 0}, "on_each_pair's_order": {"agree": 6, "disagree": 0, "too_close_to_tell": 4}, "mean_difference": -1.16, "mean_absolute_difference_as_percent_of_the_mean_size": 6.6, "mean_absolute_difference_in_changes_between_members_as_percent_of_their_mean_size": 45.3}, "ωB97M-V in C-PCM against ωB97M-V": {"on_each_member's_sign": {"agree": 5, "disagree": 0}, "on_each_pair's_order": {"agree": 8, "disagree": 0, "too_close_to_tell": 2}, "mean_difference": 8.5, "mean_absolute_difference_as_percent_of_the_mean_size": 18.1, "mean_absolute_difference_in_changes_between_members_as_percent_of_their_mean_size": 79.5}}}, {"quantity": "the path's highest free energy above the separate reactants at 25 °C, in kJ/mol", "methods_and_checks": ["Each cluster is a free molecule, whose name gives the bond that breaks after a dash, or as atoms 1 and 2 of its SMILES, and one step's rate isn't a film's etch rate. The functionals' values are def2-TZVPD single points by PySCF 2.15.1, in SMD water unless another continuum is named, on B3LYP-D4's structures, which a learned potential proposed, and with B3LYP-D4's vibrations. Any CCSD(T) is Psi4 1.11's DLPNO, with MP2's correction to the basis limit and ωB97M-V's solvation. The separate reactants are the cluster alone, and the etchant with its waters, each at 1 mol/L but for water, which is pure. Every method's barrier is along the path whose top is the lowest found by ωB97M-V, though it may start from a minimum beside that path, and every method's highest free energy is on that same path, which needn't be the lowest by the other methods. These calculations missed their check against measurements. ωB97M-V's barriers are 13 kJ/mol (17%) off on average for molecules in water, and order 49 of 53 clearly different pairs rightly, but its differences are about as far off as the measured ones are large. Against films' etch rates it's 27 kJ/mol (30%) off for Si, Ge and their compounds, and 44 (54%) too low for metals' oxides. It orders only 24 of 35 clear pairs of films rightly, and wrongly makes nitride faster than silica in dilute HF, and Ge slower than Si in H₂O₂.", "A metal starts with at most four neighbours here, fewer than it has in many solids, and so may react far more easily than its film. Its levels include its uptake of water, which is taken to be fast, so they aren't like for like with a nonmetal's. It can take up only the case's own few waters, which it shares with any second metal, so it may still have too few.", {"for": ["1 further water molecule"], "about": "The continuum alone hydrates a small ion too weakly, so with few waters the separate reactants lie too high, by tens of kJ/mol where there are none, and the levels above them are too low. The barrier can still be much higher, with so little water to carry a proton or hydrate the group that leaves."}], "members": [{"member": "1 further water molecule", "ωB97M-V": -7.6, "PBE0-D3(BJ)": -5.2, "r²SCAN-D4": -20.9, "LC-ωPBE-D3(BJ)": -0.7, "ωB97M-V in C-PCM": -39.3}, {"member": "2 further water molecules", "ωB97M-V": -25.8, "PBE0-D3(BJ)": -14.2, "r²SCAN-D4": -35.3, "LC-ωPBE-D3(BJ)": -19.2, "ωB97M-V in C-PCM": -63.9}, {"member": "3 further water molecules", "ωB97M-V": -28.9, "PBE0-D3(BJ)": -20.7, "r²SCAN-D4": -40.2, "LC-ωPBE-D3(BJ)": -22.7, "ωB97M-V in C-PCM": -71.3}, {"member": "4 further water molecules", "ωB97M-V": -39.5, "PBE0-D3(BJ)": -27.5, "r²SCAN-D4": -51.9, "LC-ωPBE-D3(BJ)": -36.9, "ωB97M-V in C-PCM": -88.7}, {"member": "6 further water molecules", "ωB97M-V": -53.5, "PBE0-D3(BJ)": -32.3, "r²SCAN-D4": -56.1, "LC-ωPBE-D3(BJ)": -57.5, "ωB97M-V in C-PCM": -98.5}], "agreement": {"margin": 4.0, "all methods": {"on_each_member's_sign": {"agree": 4, "disagree": 0, "too_close_to_tell": 1}, "on_each_pair's_order": {"agree": 9, "disagree": 0, "too_close_to_tell": 1}}, "PBE0-D3(BJ) against ωB97M-V": {"on_each_member's_sign": {"agree": 5, "disagree": 0}, "on_each_pair's_order": {"agree": 9, "disagree": 0, "too_close_to_tell": 1}, "mean_difference": 11.1, "mean_absolute_difference_as_percent_of_the_mean_size": 35.7, "mean_absolute_difference_in_changes_between_members_as_percent_of_their_mean_size": 39.2}, "r²SCAN-D4 against ωB97M-V": {"on_each_member's_sign": {"agree": 5, "disagree": 0}, "on_each_pair's_order": {"agree": 9, "disagree": 0, "too_close_to_tell": 1}, "mean_difference": -9.82, "mean_absolute_difference_as_percent_of_the_mean_size": 31.6, "mean_absolute_difference_in_changes_between_members_as_percent_of_their_mean_size": 23.0}, "LC-ωPBE-D3(BJ) against ωB97M-V": {"on_each_member's_sign": {"agree": 4, "disagree": 0, "too_close_to_tell": 1}, "on_each_pair's_order": {"agree": 9, "disagree": 0, "too_close_to_tell": 1}, "mean_difference": 3.66, "mean_absolute_difference_as_percent_of_the_mean_size": 16.9, "mean_absolute_difference_in_changes_between_members_as_percent_of_their_mean_size": 24.5}, "ωB97M-V in C-PCM against ωB97M-V": {"on_each_member's_sign": {"agree": 5, "disagree": 0}, "on_each_pair's_order": {"agree": 9, "disagree": 0, "too_close_to_tell": 1}, "mean_difference": -41.3, "mean_absolute_difference_as_percent_of_the_mean_size": 132.9, "mean_absolute_difference_in_changes_between_members_as_percent_of_their_mean_size": 39.7}}}]}